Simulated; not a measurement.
{"formula": "Tl2TiCl6", "space_group": "Fm-3m", "property": "spin–orbit splittings at the band edges", "method": {"name": "r²SCAN with spin–orbit coupling", "program": "dft", "known_error": "In our tests on 11 semiconductors with no atom heavier than tellurium, r²SCAN's split-off energies were typically 5% under the measured ones (in Carrier and Wei, arXiv:cond-mat/0403409), while its gaps are usually too narrow, and its spin splittings have had only one test against measurement (Sakano et al., arXiv:1205.3005)."}, "notes": ["The bands, and so the gap, were made self-consistent with spin–orbit coupling, with no atom moved.", "The crystal has an inversion, which with time reversal keeps every level twofold, so no band's spins are split.", "The remaining notes are on the crystal's structure and ground state.", "The gap of a halide in r²SCAN+rVV10 is typically 25 to 35% too narrow, by our tests."], "structure": {"cell": {"a": 9.709}, "sites": [["Tl", "8c", 0.25, 0.25, 0.25], ["Ti", "4a", 0, 0, 0], ["Cl", "24e", 0.2412, 0, 0]], "relaxed_in": "r²SCAN+rVV10", "starting_structure": "a calculated one, made by putting other elements into a structure from the Materials Project or the Crystallography Open Database and relaxing it with the learned potential PET-OMat"}, "values": {"r²SCAN_gap_without_the_coupling_eV": 2.21, "r²SCAN_gap_with_the_coupling_eV": 2.18, "valence_top_at": "X", "conduction_bottom_at": "Γ", "valence_spin_splitting_meV": 0, "valence_spin_splitting_coefficient_α_eV_Å": 0, "conduction_split_off_energy_eV": 0.019, "conduction_spin_splitting_meV": 0, "conduction_spin_splitting_coefficient_α_eV_Å": 0}, "ground_state": {"method": "r²SCAN+rVV10", "program": "dft", "energy_above_hull_meV_per_atom": 0, "magnetic_order": "none"}, "notes_on_the_results": {"notes": ["Without the coupling, the conduction edge at Γ is a threefold level. With it, the edge there is twofold, counting spins, and a fourfold level lies 19 meV higher, which is the split-off energy.", "Without the coupling, the valence edge isn't a threefold level that lies clear of the other bands, so it gets no split-off energy."]}, "run_times": {"this_property": ["r²SCAN single point, 2 runs (9 atoms): 4 s (4×4×4 k-mesh) and 5 s (6×6×6 k-mesh) on 4 vCPUs.", "r²SCAN single point with band energies, 2 runs (9 atoms, 4×4×4 k-mesh): 6 s (bands at 5 k-points) and 7 s (bands at 20 k-points) on 4 vCPUs (Intel Xeon).", "r²SCAN+SOC single point with band energies (9 atoms, 4×4×4 k-mesh, with a search for the band edges over many further k-points): 4 s on 16 vCPUs (AMD EPYC).", "Together these used 2.5 vCPU-minutes."]}}